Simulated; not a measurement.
{"formula": "KCuAlF6", "space_group": "Pnma", "property": "magnetic ground state among collinear orders", "method": {"name": "r²SCAN+U (U = 3 eV on Cu)", "program": "dft", "known_error": "It can choose the wrong order, or give one to a crystal that really has none, and on three antiferromagnets of divalent Cu in our tests, r²SCAN with a U made the strongest coupling 1.3 to 1.9 times the measured one. Its competing phases and elements may have used one too. Put on one zero, their energies agreed within 0.13 meV per atom in nine of ten, but about one magnetic run in fifty ended in another state."}, "notes": ["The moments are spins alone, and a site's is that within a sphere whose radius is about 0.4 of its atom's shortest bond.", "In our tests on five chlorides and bromides, the gap in r²SCAN with a U was up to 1.5 eV too narrow. We have tested no fluoride, whose gap may be several eV too narrow."], "caution": "Some of these results are doubtful; see the notes after them.", "structure": {"cell": {"a": 6.657, "b": 7.033, "c": 9.728}, "sites": [["K", "4c", 0.0141, 0.25, 0.3812], ["Cu", "4c", 0.1849, 0.25, 0.7378], ["Al", "4a", 0, 0, 0], ["F", "4c", 0.068, 0.25, 0.0135], ["F", "4c", 0.4258, 0.25, 0.8381], ["F", "8d", 0.1139, 0.5091, 0.8323], ["F", "8d", 0.2377, 0.5577, 0.0756]], "relaxed_in": "r²SCAN+U (U = 3 eV on Cu)", "starting_structure": "a calculated one from the Materials Project"}, "values": {"magnetic_order": "antiferromagnetic", "kind_of_order_is_decided_in_this_method": true, "net_moment_μB_per_formula_unit": 0.0, "site_moments_μB": {"Cu": [0.81, -0.81]}, "list_of_orders": [{"order": "the ground state's order (spins opposed in all of the Cu–Cu pairs at 3.34 Å, none at 6.06 Å and all at 6.31 Å)", "energy_meV_per_magnetic_atom": -6.8}, {"order": "spins opposed in all of the Cu–Cu pairs at 3.34 Å, half at 6.06 Å and half at 6.31 Å", "energy_meV_per_magnetic_atom": -6.8}, {"order": "spins opposed in all of the Cu–Cu pairs at 3.34 Å, all at 6.06 Å and none at 6.31 Å", "energy_meV_per_magnetic_atom": -6.8}, {"order": "spins opposed in half of the Cu–Cu pairs at 3.34 Å, half at 6.06 Å and all at 6.31 Å", "energy_meV_per_magnetic_atom": -3.4}, {"order": "parallel spins", "energy_meV_per_magnetic_atom": 0}]}, "ground_state": {"method": "r²SCAN+U", "program": "dft", "energy_above_hull_meV_per_atom": 0}, "notes_on_the_results": {"notes": ["By their coarse meshes of k-points, the list's energies can be several meV off.", "Spins are opposed in all of the Cu–Cu pairs at 3.34 Å.", "This is the lowest state found from 14 collinear starts. The list's distances and energies, per Cu, are from rougher runs with fewer k-points, on the structure relaxed from parallel spins. With the full k-points, and relaxed only where that promised a gain, this state lies 6.8 meV per Cu below parallel spins. Relaxing this order promised next to no gain, so its structure is the one to which the parallel start relaxed. The list leaves out further states, from −3.4 up.", "The electrons with a U may settle in several states, and this is the lowest that a search found in this cell."]}}